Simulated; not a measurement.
{"step": "RuCl(CO)3* → RuCl(CO)2* + CO*", "face": "RuAl(110)", "about": "Part of a network of reactions for the thermal atomic layer deposition of RuAl on itself. The slab was cut from the crystal at rev-vdW-DF2's lattice (a = 2.993 Å), and is 6.3 Å thick, with its lowest 50% of atoms held and Al and Ru outermost. In rev-vdW-DF2 its surface energy is 42% above that of the lowest face that was tried, (100), at chemical potentials midway between those of the film's equilibria with its two neighbouring solids. In rev-vdW-DF2's tests of this slab with Cl, CO and an adatom, a finer k-mesh than the energies' moved an energy of adsorption by up to 0.007 eV (0.4%), a wider cell (where the site was the same) by 0.01 eV (0.6%), and more held layers by 0.05 eV (2.7%), where the percentages are of those energies' mean size. The clean slab has no moment in rev-vdW-DF2, but r²SCAN+rVV10 has a magnetic state that is 1 meV an atom lower, which isn't used.", "method": "Plane-wave PAW DFT in our DFT code. rev-vdW-DF2 made the structures and vibrations, from starts that learned potentials proposed, and r²SCAN+rVV10, optB88-vdW and RPBE are single points on those structures. optB88-vdW is close kin to rev-vdW-DF2, so their agreement shows little, and RPBE has no dispersion, so it binds large fragments too weakly. A star marks what is adsorbed. Each fragment is alone in its cell on a clean face, where a film that grows is crowded and rough. Energies are electronic, with no zero-point energy unless they say so. The slab is Al32Ru32, with its lowest 32 atoms held, in a cell of 1.01 nm² by 22.5 Å, with a dipole correction. Its k-mesh is 2×2 shifted for structures and 3×3 for energies, which are extrapolated from a Gaussian smearing of 0.2 eV. Each energy had a search for lower electronic states. rev-vdW-DF2's also tested for a magnet, and the other methods have spin only where it found one. Wavenumbers are with the slab held still, so by the reduced mass the stretch of a bond to one of its atoms is too low, by up to about half where that atom is much the lighter. Reactants and products are each at their lowest found, and apart, from runs that aren't among those timed here. Atoms count as bonded within 1.22 times the sum of their covalent radii plus 0.1 Å, and hollows of different stacking aren't told apart.", "search": "The learned potential PET-MAD began 18 scans and 40 guesses with the bonds half made, and refined the lowest, which it also tried at 24 other places. Another learned potential climbed from 32 copies of the lowest tops. DFT tried 3 of the lowest paths, and a lower one may exist. Moves between sites and conformers are taken to be faster than the step. One calculator jumped between all these structures, which is the likely cause of any warning on its trajectory's energy.", "known_errors": ["Against 15 barriers of small molecules on Ru, Rh, Ir and NiAl, derived from measurements (three are those of functionals that match molecular beams, one of them RPBE), the mean absolute error was 0.41 eV (46% of the mean size) in rev-vdW-DF2, 0.50 (55%) in r²SCAN+rVV10, 0.35 (39%) in optB88-vdW and 0.16 (18%) in RPBE. On average rev-vdW-DF2 put the 7 from the gas 0.56 eV (77%) too low, the 5 splittings on the surface 0.29 eV (31%) too low and the 3 recombinations 0.28 eV (22%) too high. In rev-vdW-DF2, 29 differences between them of over 0.2 eV (0.87 on average) were 58% off, and 86% had the right sign. So rev-vdW-DF2 missed our pass mark (0.2 eV and 25%, with differences under 50% off and 85% right in sign). RPBE met it. Trends between faces are barely tested. No measured case had a halogen, a precursor or a large ligand, or was on Mo or a silicide.", "In all 26 whole reactions that were checked against tabulated enthalpies (of metal halides, carbonyls and RuO₄), all four methods put the way from the gaseous precursor to the film too far uphill, by a mean 1.6 to 1.9 eV a molecule (47% to 57% of the mean size). Their spread doesn't show this error, and how it's shared among the steps is unknown.", "A random 162 steps were searched again on PET-MAD alone, about three times as hard and from another seed. In rev-vdW-DF2 its top was over 0.1 eV lower (about 14% of a typical barrier) in 24, and that much higher in 11. Only 10 of the lower ones were converged saddles that lead to the products, and those were at most 0.5 eV lower.", "As a test of the program alone, VASP made r²SCAN+rVV10 single points on the same structures for 1099 steps of smaller fragments without spin. Its barriers differed from our DFT code's by a mean 0.004 eV (0.6% of their mean size), and by at most 0.03."], "outcome": "The top is a saddle that was converged on DFT's forces, with a negative curvature along its mode. DFT relaxations from its two sides gave the structures before and after it. Those could stop at 0.05 eV/Å, so either may be a shelf and no true minimum.", "top_above_the_reactants_eV": {"rev-vdW-DF2": 0.12, "r²SCAN+rVV10": 0.15, "optB88-vdW": 0.05, "RPBE": -0.05, "range": "0.20 eV, of values near zero (0.10 eV without RPBE)"}, "reaction_energy_eV": {"rev-vdW-DF2": -0.07, "r²SCAN+rVV10": 0.04, "optB88-vdW": -0.15, "RPBE": -0.49, "range": "0.53 eV, 283% of their mean size (0.19 eV without RPBE)", "signs": "differ"}, "rates": {"about": "By transition-state theory, at kT/h over the highest in free energy of the top and the two sides, with no tunnelling, diffusion or count of equivalent paths. Where two fragments meet, a constant is per site, and is to be multiplied by both coverages. The adsorbate's atoms vibrate harmonically on a rigid slab, with imaginary modes and those under 50 cm⁻¹ raised to that, which understates the entropy of what is loosely bound.", "°C": [200, 300, 400], "forward": {"rev-vdW-DF2_zero_point_change_to_the_top_eV": 0.0, "rev-vdW-DF2_prefactor_over_the_top_at_300_°C_per_s": "1.3e+13", "log10_rate_constant_per_s": {"rev-vdW-DF2": [11.8, 12.0, 12.2], "r²SCAN+rVV10": [11.5, 11.8, 12.0], "optB88-vdW": [12.5, 12.6, 12.7], "RPBE": [13.0, 13.1, 13.1], "range": [1.5, 1.3, 1.1], "range_without_RPBE": [1.0, 0.8, 0.7]}}, "backward": {"rev-vdW-DF2_zero_point_change_to_the_top_eV": 0.0, "rev-vdW-DF2_prefactor_over_the_top_at_300_°C_per_s": "4.9e+11", "log10_rate_constant_per_s": {"rev-vdW-DF2": [9.7, 10.0, 10.3], "r²SCAN+rVV10": [10.6, 10.8, 10.9], "optB88-vdW": [9.5, 9.9, 10.2], "RPBE": [6.5, 7.4, 8.1], "range": [4.1, 3.4, 2.8], "range_without_RPBE": [1.1, 0.9, 0.7]}}}, "in_rev-vdW-DF2": {"apart": {"RuCl(CO)3*": "Ru to 2 Al and 2 Ru; C to 1 Al and 2 Ru (×3); O to 1 Ru (×2); Cl to 2 Ru", "RuCl(CO)2*": "Ru to 2 Al and 2 Ru; C to 1 Al and 2 Ru (×2); O to 1 Ru (×2); Cl to 1 Ru", "CO*": "C to 1 Ru"}, "along_the_path": {"before": {"eV_against_the_top_on_the_structures_mesh": -0.03, "parting_Ru1–O5_Å": 2.38, "bonded": "Ru to 2 Al and 2 Ru; C to 1 Al and 2 Ru (×2); O to 1 Ru (×2); C to 1 Ru; Cl to 2 Ru"}, "top": {"eV_against_the_top_on_the_structures_mesh": 0.0, "parting_Ru1–O5_Å": 2.91, "bonded": "Ru to 2 Al and 2 Ru; C to 1 Al and 2 Ru (×2); O to 1 Ru (×2); C to 1 Ru; Cl to 2 Ru"}, "after": {"eV_against_the_top_on_the_structures_mesh": -0.04, "parting_Ru1–O5_Å": 3.96, "bonded": "Ru to 2 Al and 2 Ru; C to 1 Al and 2 Ru (×2); O to 1 Ru (×2); C to 1 Ru; Cl to 2 Ru"}}, "at_the_top": {"bonds_to_the_slab_Å": {"Ru1–Al(s)": [2.5, 2.54], "Ru1–Ru(s)": [2.74, 2.81], "C2–Ru(s)": [2.07, 2.2], "C2–Al(s)": [2.26], "O3–Ru(s)": [2.31], "C4–Ru(s)": [1.86], "C6–Ru(s)": [2.01, 2.38], "C6–Al(s)": [2.38], "O7–Ru(s)": [2.27], "Cl8–Ru(s)": [2.47, 2.54]}, "own_bonds_Å": {"Ru1–C2": 2.02, "C2–O3": 1.24, "C4–O5": 1.17, "Ru1–C6": 2.02, "C6–O7": 1.24, "Ru1–Cl8": 2.57}, "bader_charge_e": -2.35, "bader_charges_e": {"Ru1": -0.07, "C2": 0.3, "O3": -1.04, "C4": 0.78, "O5": -1.14, "C6": 0.36, "O7": -1.07, "Cl8": -0.47}, "work_function_eV": {"clean": 4.91, "with_it": 5.37}, "d_band_centre_of_the_bonded_atoms_when_clean_eV": -0.83, "largest_move_of_a_slab_atom_Å": 0.22, "wavenumbers_cm-1": "58i 74 97 111 138 156 163 172 178 209 213 249 324 360 391 394 401 412 448 455 539 1461 1476 1850", "structure_Å": "Ru1 0.00 0.00 1.86; C2 0.40 -1.95 1.52; O3 0.23 -2.91 2.28; C4 0.06 3.14 1.90; O5 0.08 2.69 2.98; C6 -2.00 -0.08 1.60; O7 -2.92 -0.64 2.21; Cl8 2.55 0.20 2.14; Al(s) 0.82 1.31 -0.10; Al(s) -0.90 -1.21 -0.18; Ru(s) -1.80 1.21 0.07; Ru(s) 1.79 -1.21 0.18; Ru(s) 0.04 -3.58 0.08; Ru(s) -0.04 3.69 0.12; Ru(s) -3.47 -1.17 0.07; Ru(s) 3.44 1.18 0.05"}}, "notes": ["In RPBE the top lies below the reactants or the products, so the barrier is only the rise to the higher of those."], "run_times": ["a search for a fragment's poses with the learned potential PET-MAD (72 atoms): 739 s on 16 vCPUs (AMD EPYC).", "a search for a step's saddles with the learned potential PET-MAD (72 atoms): 697 s on 16 vCPUs (AMD EPYC).", "rev-vdW-DF2 search for a saddle and its ends in our DFT code, with the learned potential PET-MAD choosing the steps, 3 runs (72 atoms): 242 to 522 s each on 16 vCPUs (AMD EPYC, Intel Xeon).", "rev-vdW-DF2 relaxation of a slab in our DFT code (64 atoms): 22 s on 16 vCPUs (AMD EPYC).", "rev-vdW-DF2 single point on a slab in our DFT code, with a search for lower electronic states, 3 runs (64 to 72 atoms): 40 to 566 s each on 16 vCPUs (Intel Xeon).", "r²SCAN+rVV10 single point on a slab in our DFT code, with a search for lower electronic states, 2 runs (64 to 72 atoms): 60 to 128 s each on 16 vCPUs (AMD EPYC).", "optB88-vdW single point on a slab in our DFT code, with a search for lower electronic states, 2 runs (64 to 72 atoms): 61 to 101 s each on 16 vCPUs (Intel Xeon).", "RPBE single point on a slab in our DFT code, with a search for lower electronic states, 2 runs (64 to 72 atoms): 22 s each on 16 vCPUs (AMD EPYC, Intel Xeon).", "searches for saddles and their ends with a learned potential, and not DFT (72 atoms): 47 s on one shared H100.", "rev-vdW-DF2 force constants of an adsorbate by finite differences in our DFT code, 2 runs (72 atoms): 293 to 407 s each on 16 vCPUs (AMD EPYC, Intel Xeon)."]}